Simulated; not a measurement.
{"conductor": "TiAl (L10)", "space_group": "P4/mmm (123)", "shape": "a free-standing (111) film", "atoms_in_the_bare_cut's_repeat": "Al5Ti5", "nominal_thickness_nm_at_r²SCAN's_lattice": 1.16, "series": ["The (111) films of TiAl (L10)", "Conductors' bare films of about 1.15 nm in thickness"], "about": "The ballistic conductance counts the channels that are open along the current, with the atoms at rest. It's the most that this perfect periodic structure could pass, with ideal contacts, and isn't a resistivity: a real line conducts far less once it's longer than a mean free path, and roughness can scatter its surface's states most.", "method": "Plane-wave PAW DFT in VASP, in r²SCAN, PBEsol and RPBE, at 450 eV, with the datasets Al and Ti_pv, about 15 Å of vacuum and no dipole correction. The structure is r²SCAN's, and in PBEsol and RPBE it's scaled evenly to that method's own bulk volume, without being relaxed again. The self-consistent run, which gives the work function, has a Gaussian smearing of 0.06 eV, and k-points that span 60 Å or more. In its fixed potential we took the bands and their slopes at 1368 k-points in r²SCAN, on a mesh that is 3 times as fine near the Fermi level. Our own script then continued each level linearly across its cell of that mesh, found the chemical potential at 300 K, and averaged the number of open channels over the electrons' energies. The bulk's values are calculated likewise, along the same direction. The nominal thickness is that of a layer that holds the conductor's atoms at the bulk's mean volume for an atom. The excess energy is at 0 K, over as much of the bulk crystal as its atoms make. 1 fΩ m² is 10⁻¹⁵ Ω m², and one quantum is 77.5 µS.", "structure_found_by": "It's a flat cut through the crystal. It keeps r²SCAN's bulk lattice along its plane, in the shortest repeat. PBEsol relaxed all its atoms, both as cut and from a shaken start with no symmetry. The shaken one ended no lower, to within 5 meV, so r²SCAN then relaxed the other. Longer repeats and other packings weren't searched, so it needn't be the lowest form, and a real film might reconstruct or break up. r²SCAN's relaxation has 0.1 eV of smearing, and k-points that span 40 Å or more. With those it also tried a start with parallel moments and one with mixed signs, and larger moments where a start didn't settle. The cell is 0.322 eV lower with moments, so it was relaxed again with them, and the other methods start from those. Each method's final run also started from larger moments, whose state is taken, with no further relaxation, if it's over 3 meV lower. Another magnetic order may be lower still.", "tests": "Our sums gave free electrons' exact conductance within 1% in one, two and three dimensions, but they can miscount at a node or a small gap, usually upwards, unless the mesh there is very fine. Several metals' bulk conductances are within about 1% of those that a second code, our DFT code, gave by another method, and CoSi's and CuAl2's within 3%. A finer mesh moved most tested bulks' by at most about 1%. In seven films, of Cu, Ru, Mo, NiAl, MoP, CoSi and NbAs, a cutoff of 600 eV, 5 Å more vacuum, denser k-points or a finer mesh for the bands moved r²SCAN's conductance by at most 1.1%, its excess energy by 0.4% and its work function by 0.03 eV (0.7%). ", "lab_check": "The conductance hasn't been checked against measurements. The work functions missed our check, on 24 clean faces of ten elements, in films of 1.5 nm or more, against Derry, Kern and Worth's recommended values (as arXiv:1902.07811 quotes them). On average r²SCAN's were 0.28 eV (5.9%) off, PBEsol's 0.20 eV (4.2%) and RPBE's 0.41 eV (8.7%), mostly too low, where our mark was 5%. Their changes between faces were 38 to 43% off, against a mark of 35%, though about 89% had the right sign.", "doubts": ["Its planes and directions are indexed in the four-atom, face-centred cell.", "Some of these results are doubtful; see the notes after them."], "results": {"r²SCAN": {"ballistic_conductance_along": {"[1-10]": {"in_quanta_of_2e2_over_h_per_nm_of_width": 6.27, "per_area_of_the_cross_section_per_fOhm_m2": 0.42, "the_bulk's_per_fOhm_m2": 0.841, "over_the_bulk's": 0.5, "quanta_with_the_chemical_potential_shifted_by_eV": {"-0.2": 7.85, "-0.1": 7.4, "+0.1": 6.07, "+0.2": 6.36}, "percent_in_the_up_spin": 40, "conductivity_over_the_bulk's_if_all_states_had_one_lifetime": 0.41}, "[11-2]": {"in_quanta_of_2e2_over_h_per_nm_of_width": 6.92, "per_area_of_the_cross_section_per_fOhm_m2": 0.464, "the_bulk's_per_fOhm_m2": 0.796, "over_the_bulk's": 0.583, "quanta_with_the_chemical_potential_shifted_by_eV": {"-0.2": 7.0, "-0.1": 7.09, "+0.1": 6.94, "+0.2": 6.82}, "percent_in_the_up_spin": 54, "conductivity_over_the_bulk's_if_all_states_had_one_lifetime": 0.536}}, "density_of_states_at_the_chemical_potential_per_eV_and_atom_of_the_conductor": 0.481, "the_bulk's_density_of_states": 0.778, "work_function_eV": 4.34, "excess_energy_eV_per_atom": 0.291, "excess_energy_per_nominal_surface_J_m2": 1.68, "moments_in_the_atoms'_spheres_muB": {"least": -0.73, "most": 1.14, "sum": 2.06}}, "PBEsol": {"lengths_scaled_by": 0.9942, "ballistic_conductance_along": {"[1-10]": {"in_quanta_of_2e2_over_h_per_nm_of_width": 9.14, "per_area_of_the_cross_section_per_fOhm_m2": 0.616, "the_bulk's_per_fOhm_m2": 0.887, "over_the_bulk's": 0.695, "quanta_with_the_chemical_potential_shifted_by_eV": {"-0.2": 9.35, "-0.1": 9.19, "+0.1": 8.64, "+0.2": 8.13}, "percent_in_the_up_spin": 48, "conductivity_over_the_bulk's_if_all_states_had_one_lifetime": 0.445}, "[11-2]": {"in_quanta_of_2e2_over_h_per_nm_of_width": 7.46, "per_area_of_the_cross_section_per_fOhm_m2": 0.503, "the_bulk's_per_fOhm_m2": 0.84, "over_the_bulk's": 0.598, "quanta_with_the_chemical_potential_shifted_by_eV": {"-0.2": 8.06, "-0.1": 7.8, "+0.1": 7.19, "+0.2": 7.54}, "percent_in_the_up_spin": 55, "conductivity_over_the_bulk's_if_all_states_had_one_lifetime": 0.366}}, "density_of_states_at_the_chemical_potential_per_eV_and_atom_of_the_conductor": 1.06, "the_bulk's_density_of_states": 0.891, "work_function_eV": 4.38, "excess_energy_eV_per_atom": 0.325, "excess_energy_per_nominal_surface_J_m2": 1.9, "moments_in_the_atoms'_spheres_muB": {"least": -0.04, "most": 0.64, "sum": 1.5}}, "RPBE": {"lengths_scaled_by": 1.0112, "ballistic_conductance_along": {"[1-10]": {"in_quanta_of_2e2_over_h_per_nm_of_width": 7.44, "per_area_of_the_cross_section_per_fOhm_m2": 0.493, "the_bulk's_per_fOhm_m2": 0.842, "over_the_bulk's": 0.585, "quanta_with_the_chemical_potential_shifted_by_eV": {"-0.2": 8.44, "-0.1": 8.21, "+0.1": 7.29, "+0.2": 7.33}, "percent_in_the_up_spin": 50, "conductivity_over_the_bulk's_if_all_states_had_one_lifetime": 0.412}, "[11-2]": {"in_quanta_of_2e2_over_h_per_nm_of_width": 6.81, "per_area_of_the_cross_section_per_fOhm_m2": 0.452, "the_bulk's_per_fOhm_m2": 0.798, "over_the_bulk's": 0.566, "quanta_with_the_chemical_potential_shifted_by_eV": {"-0.2": 7.28, "-0.1": 7.09, "+0.1": 6.78, "+0.2": 7.22}, "percent_in_the_up_spin": 57, "conductivity_over_the_bulk's_if_all_states_had_one_lifetime": 0.411}}, "density_of_states_at_the_chemical_potential_per_eV_and_atom_of_the_conductor": 0.829, "the_bulk's_density_of_states": 0.905, "work_function_eV": 4.19, "excess_energy_eV_per_atom": 0.273, "excess_energy_per_nominal_surface_J_m2": 1.54, "moments_in_the_atoms'_spheres_muB": {"least": -0.15, "most": 0.95, "sum": 2.05}}}, "agreement_on_the_conductance_per_area": {"[1-10]": {"range_across_methods_as_percent_of_their_mean": 38, "it_is": "below the bulk's in every method"}, "[11-2]": {"range_across_methods_as_percent_of_their_mean": 11, "it_is": "below the bulk's in every method"}}, "inside_the_film": {"about": "In r²SCAN. The shares of the conductance along [1-10] weigh each state by its projections on the atoms' spheres, which favour d orbitals.", "layers": 5, "spacings_of_the_top_layers_in_the_bulk_and_here_A": [[2.312, 2.305], [2.312, 2.314], [2.312, 2.314]], "percent_of_the_conductance_by_layer_from_the_top": [["AlTi", 18.3], ["AlTi", 23.0], ["AlTi", 17.4], ["AlTi", 23.0], ["AlTi", 18.3]]}, "structure_in_r²SCAN": {"repeat_A": [[2.8119, 0.0, 0.0], [0.0, 4.9412, 0.0]], "currents'_directions": {"[1-10]": [1.0, 0.0, 0.0], "[11-2]": [0.0, 1.0, 0.0]}, "atoms_A": [["Al", 2.812, 0.292, 7.403], ["Ti", 1.406, 2.744, 7.559], ["Al", 2.812, 1.772, 9.776], ["Ti", 1.406, -0.705, 9.796], ["Al", 2.812, 3.341, 12.1], ["Ti", 1.406, 0.87, 12.1], ["Al", 2.812, -0.031, 14.424], ["Ti", 1.406, 2.446, 14.404], ["Al", 2.812, 1.449, 16.797], ["Ti", 1.406, -1.003, 16.641]], "their_moments_muB": [-0.01, 1.14, -0.01, 0.29, 0.01, -0.74, -0.01, 0.29, -0.01, 1.14]}, "notes_on_the_results": {"doubts": ["It has moments in r²SCAN, unlike the bulk in these runs. r²SCAN tends to overestimate a metal's moments, so they may be too large or spurious."]}, "run_times": ["r²SCAN relaxation of a bulk crystal, in VASP (2 atoms): 24 s on 16 vCPUs (AMD EPYC).", "r²SCAN bands of a bulk crystal, in VASP (2 atoms): 629 s on 16 vCPUs (Intel Xeon).", "PBEsol relaxation of a bulk crystal, in VASP, 2 runs (2 atoms): 21 to 22 s each on 16 vCPUs (AMD EPYC).", "PBEsol bands of a bulk crystal, in VASP (2 atoms): 284 s on 16 vCPUs (AMD EPYC).", "RPBE relaxation of a bulk crystal, in VASP, 2 runs (2 atoms): 9 to 23 s each on 16 vCPUs (AMD EPYC).", "RPBE bands of a bulk crystal, in VASP (2 atoms): 62 s on 16 vCPUs (AMD EPYC).", "PBEsol relaxation of a film, in VASP, 2 runs (10 atoms): 239 to 354 s each on 16 vCPUs (AMD EPYC).", "r²SCAN relaxation of a film, in VASP, 2 runs (10 atoms): 460 to 632 s each on 16 vCPUs (AMD EPYC).", "r²SCAN single point of a film, in VASP, 4 runs (10 atoms): 541 to 7,168 s each on 16 vCPUs (AMD EPYC, Intel Xeon).", "r²SCAN relaxation of a film, in VASP, which ended unfinished (10 atoms): 1,503 s on 16 vCPUs (AMD EPYC).", "r²SCAN bands of a film, in VASP (10 atoms): 13,935 s on 16 vCPUs (AMD EPYC).", "r²SCAN single point of a bulk crystal, in VASP (2 atoms): 210 s on 16 vCPUs (AMD EPYC).", "PBEsol bands of a film, in VASP (10 atoms): 6,178 s on 16 vCPUs (AMD EPYC).", "PBEsol single point of a film, in VASP (10 atoms): 444 s on 16 vCPUs (AMD EPYC).", "PBEsol single point of a bulk crystal, in VASP (2 atoms): 55 s on 16 vCPUs (AMD EPYC).", "RPBE bands of a film, in VASP (10 atoms): 5,652 s on 16 vCPUs (AMD EPYC).", "RPBE single point of a film, in VASP (10 atoms): 409 s on 16 vCPUs (Intel Xeon).", "RPBE single point of a bulk crystal, in VASP (2 atoms): 95 s on 16 vCPUs (Intel Xeon)."]}